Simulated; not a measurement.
{"formula": "Y5AuGa4", "space_group": "P4/mmm", "property": "electric field gradients and quadrupole couplings", "method": {"name": "r²SCAN", "program": "dft", "known_error": "In our tests on 74 crystals, 83 quadrupole couplings of various elements lay typically 10% from the measured ones, and within 25% four times in five, though small ones can be far off."}, "notes": ["Spin–orbit coupling is left out, which can move the gradients at and beside Au. In our tests it moved some heavy elements' by next to nothing, and Bi's in Bi₂Se₃ by over half."], "caution": "Some of these results are doubtful; see the notes after them.", "values": {"sites": null}, "structure": {"cell": {"a": 3.575, "c": 17.835}, "sites": [["Y", "1a", 0, 0, 0], ["Y", "2g", 0, 0, 0.1993], ["Y", "2g", 0, 0, 0.3997], ["Au", "1d", 0.5, 0.5, 0.5], ["Ga", "2h", 0.5, 0.5, 0.0989], ["Ga", "2h", 0.5, 0.5, 0.2984]], "relaxed_in": "r²SCAN", "starting_structure": "a guess, made by putting other elements into a known structure and scaling its cell"}, "ground_state": {"method": "r²SCAN", "program": "dft", "energy_above_hull_meV_per_atom": 104, "magnetic_order": "none"}, "notes_on_the_results": {"notes": ["The gradients are for atoms at rest. Vzz is the tensor's principal value of largest size, in 10²¹ V/m², and η its asymmetry. C_Q is the size of eQVzz/h, for ¹⁹⁷Au, which has spin 3/2 and Q = +547 mb (Stone, IAEA, INDC(NDS)-0833, 2021). A site's number counts its element's sites in the structure's order. None is given as a value, since a gradient at Au didn't settle.", "The gradient at Au didn't settle, since its Vzz of about −0.57 changes by 0.24 on a coarser mesh of k-points.", "Vzz at other sites: Y1 +0.13, Y2 +0.30, Y3 +0.18, Ga1 +0.61, Ga2 −0.87.", "At another element's site that isn't called unsure, a coarser mesh of k-points may change the gradient by up to a quarter, or by 0.04 × 10²¹ V/m² where it is small."]}, "run_times": {"this_property": ["r²SCAN single point with electric field gradients, 2 runs (10 atoms, 800 eV cutoff): 31 s (900 k-points) and 45 s (1,734 k-points) on 16 vCPUs (AMD EPYC)."]}}